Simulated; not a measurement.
{"formula": "Nb2Ir2InSb", "space_group": "I-42d", "property": "effective masses", "method": {"name": "r²SCAN without spin–orbit coupling or phonons, as the bare bands' conductivity masses, averaged over each edge's carriers at 300 K", "program": "The DFT code and BoltzTraP2 26.3.1"}, "notes": ["A carrier's mass is the harmonic mean over directions.", "The distance to the next band is the least at one k-point, among the states within 0.1 eV of the edge.", "Spin–orbit coupling on its heavy atoms can change the masses markedly.", "Spin–orbit coupling splits a degenerate valence top, and can make the holes' density-of-states mass lighter.", "The remaining notes are on the crystal's structure and ground state.", "In an intermetallic compound, boride, carbide or silicide of a transition metal, the gap in r²SCAN can be too wide as well as too narrow."], "caution": "Some of these results are doubtful; see the notes after them.", "structure": {"cell": {"a": 6.198, "c": 12.418}, "sites": [["Nb", "8c", 0, 0, 0.2465], ["Ir", "8d", 0.2589, 0.25, 0.125], ["In", "4a", 0, 0, 0], ["Sb", "4b", 0, 0, 0.5]], "relaxed_in": "r²SCAN", "starting_structure": "a calculated one from the Open Quantum Materials Database"}, "values": {"electron_mass_mₑ": 0.34, "electron_masses_by_direction_mₑ": {"in the ab plane": 0.29, "along c": 0.52}, "electron_density_of_states_mass_mₑ": 0.46, "effective_density_of_conduction_states_at_300_K_per_cm3": 7.8e+18, "conduction_bottom_at": "Γ", "distance_to_the_next_conduction_band_eV": 0.0, "hole_mass_mₑ": 0.39, "hole_masses_by_direction_mₑ": {"in the ab plane": 0.3, "along c": 1.1}, "hole_density_of_states_mass_mₑ": 0.69, "effective_density_of_valence_states_at_300_K_per_cm3": 1.4e+19, "valence_top_at": "Γ", "distance_to_the_next_valence_band_eV": 0.0}, "ground_state": {"method": "r²SCAN", "program": "dft", "energy_above_hull_meV_per_atom": 0, "magnetic_order": "none"}, "notes_on_the_results": {"notes": ["Two bands meet at the valence top.", "The gap of these bands, 0.54 eV, is well under HSE06's with spin–orbit coupling, 1.00, so a light band's mass is probably too light."], "on_the_method": {"known_error": "These bands' gap is far from HSE06's, which our tests don't cover, and a light band's mass can then be off by a factor of two or more."}}, "run_times": {"this_property": ["r²SCAN single point with band energies (12 atoms, 5×5×5 k-mesh, bands at 30 k-points): 29 s on 4 vCPUs (AMD EPYC).", "r²SCAN single point with band energies, 5 runs (12 atoms, 5×5×5 k-mesh): from 20 s (bands at 114 k-points) to 34 s (bands at 320 k-points) on 16 vCPUs, summing to 2.2 min.", "BoltzTraP2, band interpolation and Boltzmann transport (12 atoms, 6 bands, 375 irreducible k-points): 16 s on 4 vCPUs (AMD EPYC).", "Together these used 39 vCPU-minutes."]}}